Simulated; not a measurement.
{"subject": "A step of wet etching: the Si–N bond of Si(SiH₃)₃–NHSiH₃, attacked in water by HF₂⁻, with 3 further water molecules", "context": "The cluster is a free molecule that stands for one site of silicon-rich nitride, with no lattice to hold it. The etchant is met in buffered and dilute HF. Clusters and etchants are crossed systematically, so this needn't be a workable etch, and one step's rate isn't a film's etch rate.", "cluster_smiles": "[SiH3][Si:1]([SiH3])([SiH3])[NH:2][SiH3]", "etchant_smiles": "[F-:3].F", "numbered_atoms": "1 is the centre, 2 leaves it, and 3 or an atom like it attacks. Protons on N, O, S and halogens are free to move, so the names are of the starting forms.", "total_charge": -1, "method": {"search": "A learned potential (OrbMol-v2), with a correction for the solvent that we fitted to DFT, searched at random for the complexes, intermediates and saddles, with protons passing directly or by way of the other molecules. It kept only paths on which the named etchant breaks the named bond, though a water may bind the centre too, and which leave the cluster's other bonds whole. So an attack by another of the molecules, on another bond or on a capping group may be faster. Most of that search ran on a quicker network that we taught to copy the potential, which then refined the lowest. All structures are closed shells, so no path by way of radicals, or of the solid's own electrons and holes, was searched.", "structures_and_vibrations": "B3LYP-D4 in PySCF, in a C-PCM continuum of water with SMD's radii (but at least 2 Å for metals), then converged the lowest candidates, followed each saddle downhill to both its ends by relaxations in short steps, and gave the vibrations, by differences of its forces. Its basis is def2-SVP on H to F, and def2-TZVP on heavier atoms without the main groups' f functions, with diffuse functions on N, chalcogens and halogens. Every structure, vibration and energy here is from DFT or beyond. ", "energies": "Final energies are single points by PySCF, in the def2-TZVPD basis with density fitting, in SMD's continuum of water at 25 °C, with SMD18's radii for Br and I and at least 2 Å for each metal. Elements past Kr have def2's scalar-relativistic core potentials, and there is no other relativity, no spin–orbit coupling and no counterpoise correction. The second continuum is C-PCM, with 1.2 times the van der Waals radii (1.32 Å for H, and at least 2.4 Å for metals) and no surface tensions. The values in a vacuum are on the same structures. There most ions with two or more negative charges don't bind their last electrons, which only the basis holds in. CCSD(T) is a composite estimate of its basis limit in a vacuum, with ωB97M-V's solvation energy added: Hartree–Fock in quadruple zeta, MP2's correlation extrapolated from triple and quadruple zeta (both by PySCF), and Psi4's DLPNO-CCSD(T) less its local MP2 in triple zeta, with its normal cut-offs, but for a tight one on pairs and looser ones on triples. The bases are jun-cc-pV(n+d)Z for H, B to F and Al to Cl, cc-pwCVnZ for the d block, and aug-cc-pwCVnZ less its highest diffuse shell for the heavier p block, with core potentials from Cu on. The d block's outer cores and the heavier p block's d shells are correlated, and other cores are frozen. On 14 small reactions of ours, the local approximation was 0.014 eV (0.6% of their mean size) from canonical CCSD(T) on average, and at most 0.04 eV (3%), and bound every complex a little too weakly.", "charges_and_bond_orders": "Charges, Wiberg's bond orders (both in intrinsic atomic orbitals) and frontier levels are ωB97M-V's in SMD. Atoms are numbered by their lines in that point's own structure, and angles are in degrees.", "free_energies": "A free energy adds to each method's energy the zero-point and thermal terms of a rigid rotor and harmonic oscillator, with Grimme's free-rotor entropy for soft modes, at 1 mol/L. Each state is the lowest arrangement that was found for it, with no symmetry number or entropy of conformers, so values are for one bond. Changes of conformer and of hydrogen bonds, the moves of protons away from an intermediate's centre or within the reactants' and products' complexes, and a metal's uptake of water are all taken to be fast.", "barriers_and_rates": "The barrier is the largest rise in free energy along the path, from the separate reactants, their complex, or any intermediate that is reached before that rise's top. B3LYP-D4, with estimated thermal terms, judges which minima off the path are so reached. But where such a minimum seemed deep enough to raise the barrier, and its way in lay within about 30 kJ/mol of that top, ωB97M-V at 25 °C settles it for all methods. Every method's barrier is along the path that is lowest by ωB97M-V, which needn't be its own lowest. Rates are Eyring's, with no tunnelling or recrossing. The continuum is that of pure water at 25 °C at every temperature, which is a rough stand-in for a hot or concentrated bath, and its own entropy is counted in the energy. Bringing molecules together costs a gas's entropy here, so a barrier from the separate reactants probably grows too fast with temperature, by roughly 15 kJ/mol in 100 K, and these rates give no reliable activation energy."}, "known_errors": "These calculations missed their check against measurements, in every method. On 31 measured rates of molecules in water, ωB97M-V's barriers are 13 kJ/mol (17%) off on average, which is over a hundredfold in rate. It orders 49 of 53 clearly different pairs of molecules' rates rightly, but its differences are about as far off as the measured ones are large. Against 19 etch rates of Si, Ge and their compounds, each taken as one site's barrier, it's 27 kJ/mol (30%) off, and orders only 16 of 21 clear pairs rightly, so it doesn't predict selectivities. Its 22 activation energies are 30 kJ/mol (51%) too low on average. No molecule tested an oxidation, fluoride's attack on Si, or any bond of Si or Ge but Si–O, and nothing tested HfO₂, ZrO₂, a low-k film or any III–V compound but AlN. For Si–N bonds, ωB97M-V's barriers are 38 kJ/mol (40%) too low on average against six etch rates of silicon nitride, and they wrongly make it faster than silica in dilute HF. In our own tests, three new searches in place of the one, with an earlier and less thorough way of following them up, moved 102 barriers by 4 kJ/mol (6%) on average, 13 of them by over 10, and by at most 26. Converging and vibrating the structures again in a triple-zeta basis on every atom moved 21 smaller cases' barriers by 1.2 kJ/mol (1.4%) on average, and by at most 4. The forces leave out the grid's response. Adding it, on a finer grid, moved 34 structures' free energies by 0.3 kJ/mol on average (0.4% of a typical barrier), and by at most 3.", "separate_reactants": {"about": "The zero of every level is the cluster alone at 1 mol/L, and the etchant together with its waters at 1 mol/L, each in the continuum. The etchant's waters are arranged as in a further search, for forms with fewer hydrogen bonds, whose softer vibrations lower the free energy. ", "cluster": {"centre": "Si3", "centre's_charge": 0.42, "centre's_neighbours": [{"atoms": "Si3–N2", "group": "NH(Si), which leaves", "length_ang": 1.745, "bond_order": 0.82, "charge": -1.16, "hydrogen_bonds_accepted": 0}, {"atoms": "Si3–Si4", "group": "SiH₃", "length_ang": 2.355, "bond_order": 0.95, "charge": 0.36, "angle_from_the_leaving_atom": 111}, {"atoms": "Si3–Si5", "group": "SiH₃", "length_ang": 2.349, "bond_order": 0.98, "charge": 0.38, "angle_from_the_leaving_atom": 111}, {"atoms": "Si3–Si6", "group": "SiH₃", "length_ang": 2.351, "bond_order": 0.96, "charge": 0.38, "angle_from_the_leaving_atom": 110}], "highest_filled_eV": -8.79, "lowest_empty_eV": 0.885}, "etchant_with_its_waters": {"molecules": "HF₂⁻ + 3 H₂O", "highest_filled_eV": -11.33, "imaginary_modes_counted_as_real_per_cm": ["52i"]}}, "mechanism": "associative: the centre takes a new group, and the bond breaks afterwards", "lowest_path_found": [{"point": "the reactants' complex", "molecules": "Si₅H₁₃N + HF₂⁻ + 3 H₂O", "free_energy_at_25_C_kJ_per_mol": {"ωB97M-V": 39.4, "PBE0-D3(BJ)": 34.0, "r²SCAN-D4": 30.9, "LC-ωPBE-D3(BJ)": 41.2, "ωB97M-V in C-PCM": 36.8}, "energy_without_thermal_terms_by_ωB97M-V_kJ_per_mol": -32.9, "centre": "Si2", "centre's_charge": 0.39, "centre's_neighbours": [{"atoms": "Si2–N5", "group": "NH(Si), which leaves", "length_ang": 1.754, "bond_order": 0.81, "charge": -1.15, "hydrogen_bonds_accepted": 1}, {"atoms": "Si2–Si1", "group": "SiH₃", "length_ang": 2.351, "bond_order": 0.97, "charge": 0.38, "angle_from_the_leaving_atom": 110}, {"atoms": "Si2–Si3", "group": "SiH₃", "length_ang": 2.355, "bond_order": 0.95, "charge": 0.36, "angle_from_the_leaving_atom": 112}, {"atoms": "Si2–Si4", "group": "SiH₃", "length_ang": 2.347, "bond_order": 0.97, "charge": 0.39, "angle_from_the_leaving_atom": 111}]}, {"point": "saddle 1", "what": "Between the two ends of its descents, Si2–F7 forms and H21 moves from F8 to N5.", "unstable_mode_per_cm": "414i", "that_mode_mostly_changes": ["N5–H21", "F8–H21"], "free_energy_at_25_C_kJ_per_mol": {"ωB97M-V": 54.5, "PBE0-D3(BJ)": 61.6, "r²SCAN-D4": 52.1, "LC-ωPBE-D3(BJ)": 57.8, "ωB97M-V in C-PCM": 57.4}, "energy_without_thermal_terms_by_ωB97M-V_kJ_per_mol": -15.7, "centre": "Si2", "centre's_charge": 0.41, "centre's_neighbours": [{"atoms": "Si2–N5", "group": "NH₂(Si), which leaves", "length_ang": 1.905, "bond_order": 0.58, "charge": -1.04, "hydrogen_bonds_accepted": 0}, {"atoms": "Si2–Si1", "group": "SiH₃", "length_ang": 2.34, "bond_order": 0.97, "charge": 0.39, "angle_from_the_leaving_atom": 99}, {"atoms": "Si2–Si3", "group": "SiH₃", "length_ang": 2.339, "bond_order": 0.97, "charge": 0.4, "angle_from_the_leaving_atom": 102}, {"atoms": "Si2–Si4", "group": "SiH₃", "length_ang": 2.339, "bond_order": 0.97, "charge": 0.41, "angle_from_the_leaving_atom": 99}, {"atoms": "Si2–F7", "group": "F", "length_ang": 2.172, "bond_order": 0.19, "charge": -0.66, "hydrogen_bonds_accepted": 2, "angle_from_the_leaving_atom": 178}], "other_changing_bonds": [{"atoms": "N5–H21", "length_ang": 1.264, "bond_order": 0.46}, {"atoms": "F8–H21", "length_ang": 1.171, "bond_order": 0.38}]}, {"point": "intermediate 1", "what": "an adduct", "molecules": "Si₅H₁₄NF + F⁻ + 3 H₂O", "free_energy_at_25_C_kJ_per_mol": {"ωB97M-V": 11.2, "PBE0-D3(BJ)": 20.8, "r²SCAN-D4": 14.8, "LC-ωPBE-D3(BJ)": 16.3, "ωB97M-V in C-PCM": 24.4}, "energy_without_thermal_terms_by_ωB97M-V_kJ_per_mol": -63.0, "centre": "Si2", "centre's_charge": 0.51, "centre's_neighbours": [{"atoms": "Si2–N5", "group": "NH₂(Si), which leaves", "length_ang": 2.242, "bond_order": 0.32, "charge": -0.98, "hydrogen_bonds_accepted": 0}, {"atoms": "Si2–Si1", "group": "SiH₃", "length_ang": 2.349, "bond_order": 0.96, "charge": 0.38, "angle_from_the_leaving_atom": 88}, {"atoms": "Si2–Si3", "group": "SiH₃", "length_ang": 2.349, "bond_order": 0.96, "charge": 0.39, "angle_from_the_leaving_atom": 88}, {"atoms": "Si2–Si4", "group": "SiH₃", "length_ang": 2.349, "bond_order": 0.96, "charge": 0.38, "angle_from_the_leaving_atom": 90}, {"atoms": "Si2–F7", "group": "F", "length_ang": 1.765, "bond_order": 0.42, "charge": -0.66, "hydrogen_bonds_accepted": 0, "angle_from_the_leaving_atom": 179}], "imaginary_modes_counted_as_real_per_cm": ["46i"]}, {"point": "held point 1", "what": "No lower saddle was found for this part, in which Si2–N5 breaks. In its place this is the structure relaxed with Si2–N5 held apart, from which DFT falls to the bonded side when it's let go.", "force_left_on_that_bond_eV_per_ang": 0.14, "free_energy_at_25_C_kJ_per_mol": {"ωB97M-V": 16.3, "PBE0-D3(BJ)": 27.2, "r²SCAN-D4": 18.5, "LC-ωPBE-D3(BJ)": 24.4, "ωB97M-V in C-PCM": 28.5}, "energy_without_thermal_terms_by_ωB97M-V_kJ_per_mol": -49.5, "centre": "Si2", "centre's_charge": 0.54, "centre's_neighbours": [{"atoms": "Si2–N5", "group": "NH₂(Si), which leaves", "length_ang": 3.415, "bond_order": 0.03, "charge": -1.04, "hydrogen_bonds_accepted": 0}, {"atoms": "Si2–Si1", "group": "SiH₃", "length_ang": 2.356, "bond_order": 0.97, "charge": 0.39, "angle_from_the_leaving_atom": 78}, {"atoms": "Si2–Si3", "group": "SiH₃", "length_ang": 2.354, "bond_order": 0.97, "charge": 0.38, "angle_from_the_leaving_atom": 67}, {"atoms": "Si2–Si4", "group": "SiH₃", "length_ang": 2.356, "bond_order": 0.97, "charge": 0.38, "angle_from_the_leaving_atom": 83}, {"atoms": "Si2–F7", "group": "F", "length_ang": 1.666, "bond_order": 0.57, "charge": -0.6, "hydrogen_bonds_accepted": 0, "angle_from_the_leaving_atom": 172}], "other_imaginary_modes_counted_as_real_per_cm": ["72i"]}, {"point": "the products' complex", "molecules": "Si₄H₉F₂⁻ + SiH₅N + 3 H₂O", "free_energy_at_25_C_kJ_per_mol": {"ωB97M-V": -8.3, "PBE0-D3(BJ)": 9.4, "r²SCAN-D4": -3.4, "LC-ωPBE-D3(BJ)": 8.0, "ωB97M-V in C-PCM": -5.6}, "energy_without_thermal_terms_by_ωB97M-V_kJ_per_mol": -89.1, "centre": "Si2", "centre's_charge": 0.62, "centre's_neighbours": [{"atoms": "Si2–N5", "group": "NH₂(Si), which leaves", "length_ang": 5.02, "bond_order": 0, "charge": -1.01, "hydrogen_bonds_accepted": 1}, {"atoms": "Si2–Si1", "group": "SiH₃", "length_ang": 2.35, "bond_order": 0.96, "charge": 0.36}, {"atoms": "Si2–Si3", "group": "SiH₃", "length_ang": 2.352, "bond_order": 0.96, "charge": 0.35}, {"atoms": "Si2–Si4", "group": "SiH₃", "length_ang": 2.348, "bond_order": 0.95, "charge": 0.37}, {"atoms": "Si2–F7", "group": "F", "length_ang": 1.76, "bond_order": 0.43, "charge": -0.67, "hydrogen_bonds_accepted": 0}, {"atoms": "Si2–F8", "group": "F", "length_ang": 1.951, "bond_order": 0.29, "charge": -0.64, "hydrogen_bonds_accepted": 2}]}], "barrier": {"at_25_C_kJ_per_mol": {"ωB97M-V": 54.5, "PBE0-D3(BJ)": 61.6, "r²SCAN-D4": 52.1, "LC-ωPBE-D3(BJ)": 57.8, "ωB97M-V in C-PCM": 57.4}, "range_over_the_methods_kJ_per_mol": 9.5, "that_range_as_percent_of_ωB97M-V's_barrier": 17, "by_ωB97M-V_it_runs": "from the separate reactants to saddle 1", "its_parts_by_ωB97M-V_kJ_per_mol": {"energy_in_a_vacuum": -38.7, "the_continuum": 23.0, "zero_point_energy": 7.5, "thermal_enthalpy": -4.6, "minus_T_times_entropy": 67.3}, "the_same_rise_by_the_structures'_B3LYP-D4_kJ_per_mol": 66.7}, "rates": [{"celsius": 25, "barrier_by_ωB97M-V_kJ_per_mol": 54.5, "log10_of_the_rate_per_second_with_1_mol_per_L_of_etchant": {"ωB97M-V": 3.3, "PBE0-D3(BJ)": 2.0, "r²SCAN-D4": 3.7, "LC-ωPBE-D3(BJ)": 2.7, "ωB97M-V in C-PCM": 2.7}, "log10_of_the_dilute_rate_constant_from_the_separate_reactants_by_ωB97M-V_L_per_mol_s": 3.3}, {"celsius": 80, "barrier_by_ωB97M-V_kJ_per_mol": 66.1, "log10_of_the_rate_per_second_with_1_mol_per_L_of_etchant": {"ωB97M-V": 3.1, "PBE0-D3(BJ)": 2.0, "r²SCAN-D4": 3.4, "LC-ωPBE-D3(BJ)": 2.6, "ωB97M-V in C-PCM": 2.6}}], "net_reaction": {"about": "That bond's reaction with the neutral reagent, between separate molecules in the continuum with no explicit water, each at 1 mol/L but for water, which is pure. Against eight measured equilibria, ωB97M-V's net reactions are 28 kJ/mol (109%) too favourable for the four in which HF replaces a borate's OH, and 6 (47%) off on average for the rest. Against the NBS tables (Wagman et al., J. Phys. Chem. Ref. Data 11, Suppl. 2, 1982), ωB97M-V in SMD hydrates a lone HF 14 kJ/mol (43%) too weakly, and a water 4 kJ/mol (16%) too strongly, which by itself makes the side with HF too high.", "smiles": "F + [SiH3]N[Si]([SiH3])([SiH3])[SiH3] >> F[Si]([SiH3])([SiH3])[SiH3] + N[SiH3]", "free_energy_at_25_C_kJ_per_mol": {"ωB97M-V": -58.1, "PBE0-D3(BJ)": -50.4, "r²SCAN-D4": -61.4, "LC-ωPBE-D3(BJ)": -49.5, "CCSD(T)": -54.3, "ωB97M-V in C-PCM": -60.0}, "energy_without_thermal_terms_by_ωB97M-V_kJ_per_mol": -49.9}, "other_saddles_or_held_points": {"about": "These are the structures' own B3LYP-D4 energies, with no thermal terms, above the reactants' complex. None is on the paths above.", "list": [{"between": ["the reactants' complex", "an adduct"], "is_a_saddle": true, "energy_kJ_per_mol": 36.5, "changing_bonds_ang": ["Si–F 2.10"]}, {"between": ["intermediate 1", "an adduct"], "is_a_saddle": true, "energy_kJ_per_mol": 87.7, "changing_bonds_ang": ["N–H 2.96", "F–H 0.94"]}]}, "starts_in_the_search": 9858, "series": ["Si–NHSiH₃, with NH₂ or SiH₃ on the centre, in which what changes is the number of SiH₃ groups on the centre", "Si(SiH₃)₃–NHSiH₃ with each etchant"], "structures_ang": {"the separate cluster": ["Si -0.941 2.638 -0.330", "N -0.769 1.188 0.594", "Si 0.033 -0.312 0.204", "Si 2.087 -0.511 1.338", "Si 0.481 -0.467 -2.097", "Si -1.334 -2.131 0.796", "H -2.279 3.240 -0.095", "H 0.078 3.673 -0.004", "H -0.792 2.283 -1.761", "H -1.075 1.261 1.568", "H 3.019 0.579 0.936", "H 1.884 -0.416 2.810", "H 2.740 -1.815 1.044", "H 1.115 -1.794 -2.326", "H -0.758 -0.390 -2.915", "H 1.423 0.585 -2.562", "H -0.614 -3.415 0.575", "H -1.713 -2.051 2.234", "H -2.585 -2.147 -0.010"], "the reactants' complex": ["Si 2.677 -1.968 -0.848", "Si 1.637 -0.205 0.308", "Si 2.791 0.122 2.334", "Si 1.897 1.737 -0.986", "N -0.060 -0.571 0.558", "Si -0.680 -2.062 1.198", "F -4.092 0.333 0.874", "F -3.968 -0.703 -1.159", "O -1.470 -0.254 -2.022", "O -1.675 2.466 -1.682", "O -1.818 1.801 1.059", "H 2.914 -3.155 0.014", "H 1.859 -2.390 -2.017", "H 3.996 -1.487 -1.340", "H 4.240 0.354 2.084", "H 2.658 -1.074 3.211", "H 2.252 1.295 3.076", "H 1.357 1.567 -2.359", "H 3.354 2.025 -1.085", "H 1.233 2.905 -0.351", "H -0.624 0.259 0.817", "H 0.060 -3.172 0.549", "H -2.126 -2.168 0.894", "H -0.503 -2.192 2.670", "H -4.038 -0.187 -0.132", "H -2.390 -0.476 -1.742", "H -0.927 -0.437 -1.224", "H -1.596 1.503 -1.903", "H -2.559 2.719 -1.986", "H -2.654 1.281 1.055", "H -1.749 2.132 0.136"], "saddle 1": ["Si 0.740 1.263 -0.813", "Si -0.930 -0.226 -0.129", "Si -0.760 -2.440 -0.865", "Si -1.836 0.079 2.006", "N -2.372 0.445 -1.179", "Si -2.243 0.397 -2.948", "F 0.726 -0.916 1.094", "F -2.628 2.731 -0.381", "O 4.401 0.440 1.435", "O 3.130 -1.861 0.322", "O 2.054 0.505 2.859", "H 1.931 0.543 -1.332", "H 1.176 2.117 0.323", "H 0.265 2.173 -1.896", "H -1.784 -2.764 -1.902", "H 0.574 -2.716 -1.461", "H -0.961 -3.386 0.265", "H -1.743 -1.171 2.805", "H -1.104 1.145 2.741", "H -3.274 0.472 1.962", "H -2.520 1.636 -0.784", "H -3.329 -0.446 -3.496", "H -2.342 1.770 -3.493", "H -0.926 -0.178 -3.315", "H -3.243 -0.016 -0.890", "H 4.389 1.156 0.782", "H 3.578 0.571 1.969", "H 3.685 -1.116 0.634", "H 2.219 -1.572 0.556", "H 1.498 -0.009 2.217", "H 1.629 1.374 2.916"], "intermediate 1": ["Si 1.639 -1.311 1.188", "Si -0.406 -0.270 1.691", "Si -2.390 -0.894 0.599", "Si -0.513 1.529 3.198", "N -0.016 1.167 0.015", "Si 1.411 2.217 0.128", "F -0.699 -1.432 2.986", "F 0.071 -0.643 -2.051", "O -1.862 0.521 -3.375", "O 2.408 -0.279 -3.168", "O -0.173 -3.238 -1.922", "H 2.417 -0.658 0.103", "H 2.496 -1.334 2.406", "H 1.396 -2.725 0.795", "H -3.501 -0.907 1.593", "H -2.278 -2.277 0.058", "H -2.793 0.007 -0.513", "H -1.815 1.486 3.920", "H -0.399 2.867 2.553", "H 0.562 1.425 4.222", "H 0.030 0.530 -0.810", "H 2.127 1.912 1.390", "H 0.970 3.629 0.139", "H 2.310 1.965 -1.020", "H -0.870 1.720 -0.101", "H -1.133 0.067 -2.874", "H -2.569 0.625 -2.722", "H 2.860 0.374 -2.614", "H 1.523 -0.404 -2.732", "H -0.094 -2.247 -1.941", "H -0.710 -3.423 -1.139"], "held point 1": ["Si 1.483 -1.443 1.329", "Si -0.542 -0.622 2.207", "Si -2.402 -0.626 0.764", "Si -0.360 1.428 3.355", "N -0.103 1.368 -0.534", "Si 1.250 2.346 -0.097", "F -0.895 -1.721 3.409", "F 0.247 -0.616 -2.649", "O -2.100 0.175 -3.460", "O 2.827 -0.284 -2.740", "O -0.051 -3.073 -1.849", "H 1.827 -0.864 0.012", "H 2.583 -1.148 2.287", "H 1.369 -2.920 1.198", "H -3.439 -1.520 1.354", "H -2.074 -1.139 -0.589", "H -2.986 0.734 0.646", "H -1.411 1.460 4.409", "H -0.573 2.580 2.444", "H 0.966 1.570 4.011", "H 0.032 0.618 -1.224", "H 1.996 1.751 1.046", "H 0.748 3.678 0.321", "H 2.236 2.528 -1.196", "H -0.973 1.860 -0.730", "H -1.204 -0.130 -3.150", "H -2.695 -0.046 -2.728", "H 3.117 -0.357 -1.819", "H 1.839 -0.404 -2.699", "H 0.049 -2.123 -2.134", "H -0.761 -3.058 -1.193"], "the products' complex": ["Si 1.154 -1.481 2.012", "Si 1.969 -0.342 0.125", "Si 1.064 1.696 -0.622", "Si 3.354 -1.546 -1.341", "N -2.608 0.358 2.064", "Si -1.609 1.733 2.440", "F 3.286 0.434 0.997", "F 0.542 -1.229 -0.866", "O -2.538 0.591 -2.685", "O -2.124 -0.883 -0.448", "O -0.096 -0.634 -3.471", "H -0.329 -1.575 2.054", "H 1.600 -0.867 3.295", "H 1.667 -2.883 2.011", "H 1.461 2.840 0.247", "H -0.420 1.690 -0.702", "H 1.566 2.008 -1.992", "H 3.083 -1.179 -2.760", "H 3.105 -3.011 -1.225", "H 4.812 -1.333 -1.108", "H -2.455 -0.471 2.642", "H -0.192 1.344 2.247", "H -1.973 2.823 1.506", "H -1.756 2.238 3.833", "H -3.614 0.540 2.033", "H -2.446 0.113 -1.818", "H -2.335 1.516 -2.480", "H -1.154 -1.021 -0.519", "H -2.262 -0.413 0.415", "H 0.195 -0.885 -2.570", "H -0.948 -0.172 -3.314"]}, "run_times": ["search by a learned potential (OrbMol-v2) plus a model of solvation (31 atoms): 1,020 s on 32 vCPUs (AMD EPYC).", "convergence of saddles, with the descents to their ends, by B3LYP-D4 in C-PCM water, in PySCF, 5 runs (31 atoms): 313 to 2,087 s each on 16 vCPUs (AMD EPYC, Intel Xeon).", "relaxation of the lowest candidates by B3LYP-D4 in C-PCM water, in PySCF, 3 runs (31 atoms): 511 to 668 s each on 16 vCPUs (AMD EPYC, Intel Xeon).", "vibrations by B3LYP-D4 in C-PCM water, in PySCF, 5 runs (31 atoms): 820 to 969 s each on 32 vCPUs (AMD EPYC, Intel Xeon).", "search by a learned potential (OrbMol-v2) plus a model of solvation, 3 runs (12 to 19 atoms): 19 to 333 s each on 16 vCPUs (AMD EPYC).", "relaxation of the lowest candidates by B3LYP-D4 in C-PCM water, in PySCF (19 atoms): 248 s on 8 vCPUs (AMD EPYC).", "vibrations by B3LYP-D4 in C-PCM water, in PySCF, 2 runs (14 to 19 atoms): 146 to 286 s each on 16 vCPUs (AMD EPYC, Intel Xeon).", "relaxation of the lowest candidates by B3LYP-D4 in C-PCM water, in PySCF, 4 runs (2 to 14 atoms): 12 to 105 s each on 4 vCPUs (AMD EPYC).", "vibrations by B3LYP-D4 in C-PCM water, in PySCF, 3 runs (2 to 12 atoms): 7 to 189 s each on 4 vCPUs (AMD EPYC).", "search by a learned potential (OrbMol-v2) plus a model of solvation, 2 runs (2 to 7 atoms): 11 to 22 s each on 4 vCPUs (AMD EPYC).", "def2-TZVPD single points in PySCF, in four functionals in SMD water, and in ωB97M-V also in C-PCM and a vacuum, 5 runs (31 atoms): 523 to 804 s each on 8 vCPUs (AMD EPYC, Intel Xeon).", "def2-TZVPD single points in PySCF, in four functionals in SMD water, and in ωB97M-V also in C-PCM and a vacuum, 5 runs (2 to 19 atoms): 11 to 200 s each on 4 vCPUs (AMD EPYC, Intel Xeon)."]}